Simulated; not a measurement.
{"defect": "a vacancy of O", "place": "1.5 Å into the amorphous Al₂SiO₅ from interface 2, the N face, (000-1), of GaN under Al₂SiO₅", "stack": "Al₂SiO₅ on GaN(0001)", "series": ["the O vacancy in a stack of Al₂SiO₅ on GaN(0001), by its depth at interface 2, the N face, (000-1), of GaN under Al₂SiO₅"], "model": "The clean cell has 275 atoms and is 11.5 × 11.5 Å in the plane. It repeats 13 Å of GaN and 11 Å of amorphous Al₂SiO₅, with no vacuum. The cell is a periodic stack of 13 Å of GaN(0001), at its own r²SCAN lattice in the plane, and 11 Å of amorphous Al₂SiO₅, of about 2.8 g/cm³. The channel's two faces have 14 Ga–O, 7 N–Al, 5 N–Si, 3 N–H and 1 Ga–H bonds. The film has just enough oxygen to close every shell. The learned potentials NEP89 and PET-MAD melted the film and cooled it over about 110 ps, with restraints that kept the faces' chosen bonds, the layers and a small dipole, and kept it from crystallising. It was chosen from several such quenches for a clean gap and a weak field in the channel, in r²SCAN. r²SCAN made and undid 12 defects in it, to let it settle, and relaxed its atoms and its period. A real interface has many local structures, and this is only one model.", "method": "Plane-wave PAW DFT in our DFT code, with waves that fade out about a cutoff of 510 eV and end at 561, the one k-point (¼, ¼, ¼) and 0.01 eV of Gaussian smearing. The meta-GGA r²SCAN and the screened hybrid HSE06 each relaxed all the atoms, at a fixed lattice. The learned potential PET-MAD, which knows no charge, relaxed 54 starts near this site and proposed 12 forms. Rough neutral single points, and then the relaxed states' orbitals, suggested which charges could be stable with the Fermi level between about -0.9 and 4.8 eV on HSE06's scale below. No charge past ±4 was tried, nor past ±2 in a cell that differs from the clean one only by an O atom or an added H. r²SCAN relaxed the likeliest forms, and some that were built by rule, with the charge +2, +1 or 0. In each charge that it held, it also relaxed any new form among the lowest two that another learned potential found from those forms and 32 or more distortions. That search had two rounds, whose starts and forms are counted together, repeats included. The second had more and other distortions, and handed up to twice as many forms to r²SCAN. HSE06 relaxed the lowest of them and further starts, with the charge +2, +1 or 0. Each charge's lowest state was then solved again, in every functional, with a free spin and a search for lower electronic states. A charge counts only if it stays at the defect. Its periodic images are removed by this study's own solution of Komsa and Pasquarello's model, with a Gaussian charge and a fitted dipole between layers of calculated permittivity, lined up at the far atoms. As a check, HSE06 relaxed each state again in a cell of twice the area, without that search. A layer's band edges are calculated apart, in the same functional on a k-mesh, and lined up by the potential at its inner atoms. They are the bulk material's, and lack a thin layer's confinement, though a monolayer's are those of the lone sheet. A crystal's have r²SCAN's shift from spin–orbit coupling, which nothing else has, and a glass's lie in the tails of its bands. No energy has vibrations or temperature.", "known_errors": "Against 10 measured levels of dangling bonds at Si and SiC under SiO₂, HSE06 was 0.58 eV off on average (28% of the gap). That failed our check, as it did no better between like cases than predicting no change. On Si its +1/0 levels were on average 0.31 eV too low (28%), and its 0/−1 levels 0.13 eV too high (12%). On SiC those of a C adatom over a second-layer C, which may not be the measured centre, were 2.01 eV too high (62%). On the hollow site, which was tried afterwards, its +1/0 level was 0.43 eV too low (13%), and its 0/−1 level 0.92 eV too high (28%). Against 46 measured levels of main-group defects in bulk crystals, placed in the middle of such stacks' channels, HSE06 gave a value for 43, and was 0.13 eV off on average (7% of the gap). That missed our marks, but beat predicting no change between like cases. Against 24 measured levels of transition metals placed likewise, HSE06 was 0.18 eV off on average (13% of the gap). That passed our check. Against 9 measured levels in insulators, which are less surely assigned, HSE06 gave a value for 7, and was 0.54 eV off on average (8% of the insulator's calculated gap), mostly too low. That missed our marks, but beat predicting no change between like cases. Against 36 measured valence offsets at insulators, HSE06 was 0.73 eV off on average (36% of their size), mostly too low. That missed our marks, but beat predicting no change between like cases. HSE06's isotropic hyperfine couplings were a median of 22% from 9 measured ones. That missed our marks, but beat predicting no change between like cases. A 4×4 k-mesh moved r²SCAN's formation energies of seven defects by up to 0.03 eV (about 1%) in a stack on Si that is 12 Å wide, and a Si vacancy's by 0.18 eV (about 5%) in one of 11 Å. The search for forms had one round unless the method says two, and it can miss a lower one, above all in a glass. After one round, a harder search put some charge over 0.1 eV lower in r²SCAN in 18 of 70 random defects, by 0.55 eV on average (19% of those formation energies) and up to 1.3. After two, a third round did so in 8 of 50 others, by 0.47 eV on average (23% of those formation energies) and up to 1.0. A state with fewer than two unpaired electrons had our DFT code's light search for lower electronic states, and its standard one lowered none of 180 such states. In 139 defects, VASP's r²SCAN levels on the same structures differed by 0.02 eV on average (0.8% of the first layer's HSE06 gap).", "notes": ["In HSE06's charge +2 every held start rebonded, so that the defect left the site at which it was made, or spread into the glass. A level to a charge that stayed includes that rearrangement, which needn't be undone when the carrier returns.", "In HSE06's charge +2 the defect's rebonding has left Si275 short of a bond, about 4 Å away and 1.2 Å into the amorphous Al₂SiO₅ from interface 2, the N face, (000-1), of GaN under Al₂SiO₅. A carrier on such an atom counts as staying at the defect, but the place given and the model of the images don't follow it there. ", "No vacancy was annealed. An ionic glass can close up around an ionised one, so charge +2 may reach lower forms, which would raise its levels. In two bulk cells of amorphous IGZO, anneals gained 0.5 to 0.9 eV, though much of that may have been the glass's own ageing.", "The defect may have further levels in its own layer's wider gap, since a charge whose orbital lies in the bands of GaN can't be kept on it here.", "At a level outside the gap of GaN, one of the two charges would in time give its carrier to those bands. It stays at the defect here, since this thin cell's gap is wider or its own atoms hold it.", "In the cell of twice the area, the stack rearranged far from the defect in charge +2 and +1, so that gives no check."], "conventions": "Edges, levels and orbitals count from each functional's own valence edge of GaN, where that layer comes nearest to the defect. A formation energy has the Fermi level there, and exchanges atoms with O₂ molecules. Atoms keep their numbers in the clean stack. The near atoms' places count from the defect's centre, with z across the layers. Each is at its periodic image nearest that, so a bond may cross the cell's edge. An IAO charge is an atom's charge in our DFT code's intrinsic atomic orbitals. A distortion includes any shift of whole layers against each other, which so small a cell can exaggerate.", "the_site_in_the_clean_stack_in_HSE06": {"atoms": [{"atom": "O186", "bonds_angstrom": ["Si 1.653", "Al 1.810", "Al 1.865"], "bond_angles_degrees": [101.0, 107.2, 134.1], "iao_charge": -0.88}], "distances_between_its_neighbours_angstrom": [2.72, 2.96, 3.19]}, "band_edges_eV": {"HSE06": {"GaN": {"valence": 0.0, "conduction": 3.21}, "amorphous Al₂SiO₅": {"valence": -0.93, "conduction": 4.79}}, "HISS": {"GaN": {"valence": 0.0, "conduction": 4.06}, "amorphous Al₂SiO₅": {"valence": -1.17, "conduction": 5.59}}, "TASK": {"GaN": {"valence": 0.0, "conduction": 3.11}, "amorphous Al₂SiO₅": {"valence": -0.74, "conduction": 5.77}}, "r²SCAN": {"GaN": {"valence": 0.0, "conduction": 2.36}, "amorphous Al₂SiO₅": {"valence": -0.68, "conduction": 3.93}}, "G₀W₀ from HSE06, in the bulk crystal, on HSE06's scale, with no like correction to the defect's levels": {"known_error": "G₀W₀'s edges aren't shown to be better than the hybrids'. It has no vertex terms or vibrations, its gap of Si is 1.41 eV, or 26% over the 1.12 measured at room temperature, and a start from r²SCAN made seven crystals' gaps 6 to 15% narrower.", "GaN": {"valence": -0.8, "conduction": 3.11}}}, "lowest held charges as the Fermi level rises through the gap of GaN": {"HSE06": ["+2"], "HISS": ["+2", "0"], "TASK": ["+2", "0"], "r²SCAN": ["+2"]}, "charge_transition_levels": [{"charges": "+2/+1", "eV": {"HSE06": 4.49, "HISS": 5.01, "TASK": 3.99, "r²SCAN": 3.81}, "against GaN": {"over the conduction edge": ["HSE06", "HISS", "TASK", "r²SCAN"]}, "in_HSE06": {"both_charges_can_be_the_lowest": false, "note": "The two charges differ in their bonds, so the distortion and any relaxation energy include that rebonding, which may have a barrier.", "from the edges of GaN, eV": {"over_valence": 4.49, "under_conduction": -1.28}, "from the edges of amorphous Al₂SiO₅, eV": {"over_valence": 5.41, "under_conduction": 0.3}, "at the fixed atoms of charge +1": {"vertical_level_eV": 0.63}}}, {"charges": "+2/0", "eV": {"HSE06": 3.28, "HISS": 3.79, "TASK": 2.88, "r²SCAN": 2.7}, "against GaN": {"over the conduction edge": ["HSE06", "r²SCAN"], "in the gap": ["HISS", "TASK"]}, "in_HSE06": {"both_charges_can_be_the_lowest": true, "note": "The two charges differ in their bonds, so the distortion and any relaxation energy include that rebonding, which may have a barrier.", "from the edges of GaN, eV": {"over_valence": 3.28, "under_conduction": -0.07}, "from the edges of amorphous Al₂SiO₅, eV": {"over_valence": 4.21, "under_conduction": 1.51}}}, {"charges": "+1/0", "eV": {"HSE06": 2.07, "HISS": 2.57, "TASK": 1.77, "r²SCAN": 1.6}, "against GaN": {"in the gap": ["HSE06", "HISS", "TASK", "r²SCAN"]}, "in_HSE06": {"both_charges_can_be_the_lowest": false, "note": "The two charges differ in their bonds, so the distortion and any relaxation energy include that rebonding, which may have a barrier.", "from the edges of GaN, eV": {"over_valence": 2.07, "under_conduction": 1.14}, "from the edges of amorphous Al₂SiO₅, eV": {"over_valence": 3.0, "under_conduction": 2.72}, "at the fixed atoms of charge +1": {"vertical_level_eV": 3.74, "relaxation_energy_eV": 1.67}, "at the fixed atoms of charge 0": {"vertical_level_eV": 0.23, "relaxation_energy_eV": 1.85}}}], "charge_states": [{"charge": "+2", "formation_energy_eV": {"HSE06": -0.86, "HISS": -1.39, "r²SCAN": 0.5}, "in_HSE06": {"net_spin_moment_mu_B": 0, "atoms": [{"atom": "Si205", "bonds_angstrom": {"O213": 1.584, "O233": 1.669, "O191": 1.671, "N6": 1.746}, "bond_angles_degrees": [106.0, 107.2, 107.9, 109.4, 111.1, 115.1], "iao_charge": 1.68, "iao_charge_in_the_clean_stack": 1.66}, {"atom": "Al220", "bonds_angstrom": {"O204": 1.786, "O273": 1.843, "O242": 1.944, "N9": 1.959, "O236": 2.157, "O233": 2.259}, "iao_charge": 1.25, "iao_charge_in_the_clean_stack": 1.25}, {"atom": "Al223", "bonds_angstrom": {"O202": 1.72, "O236": 1.748, "O254": 1.78, "O233": 1.792}, "bond_angles_degrees": [87.6, 101.1, 114.3, 115.1, 115.4, 124.0], "iao_charge": 1.38, "iao_charge_in_the_clean_stack": 1.37}, {"atom": "O171", "bonds_angstrom": {"Si179": 1.729, "Al253": 1.777, "Al230": 1.969}, "bond_angles_degrees": [110.2, 119.7, 128.3], "iao_charge": -0.87, "iao_charge_in_the_clean_stack": -0.88}, {"atom": "Al174", "bonds_angstrom": {"O270": 1.64, "O266": 1.804, "O211": 1.816, "O250": 1.972}, "bond_angles_degrees": [84.2, 106.7, 109.8, 115.2, 117.5, 119.1], "iao_charge": 1.39, "iao_charge_in_the_clean_stack": 1.35}, {"atom": "O191", "bonds_angstrom": {"Si205": 1.671, "Al230": 1.91, "Al184": 1.957}, "bond_angles_degrees": [94.0, 124.7, 131.3], "iao_charge": -0.86, "iao_charge_in_the_clean_stack": -0.89}, {"atom": "Si275", "bonds_angstrom": {"O264": 1.597, "O257": 1.618, "O274": 1.751, "N7": 1.82}, "bond_angles_degrees": [88.9, 98.9, 100.9, 109.5, 114.5, 144.2], "iao_charge": 1.64, "iao_charge_in_the_clean_stack": 1.68}, {"atom": "Al212", "bonds_angstrom": {"O249": 1.727, "O160": 1.759, "O161": 1.767, "O164": 1.778}, "bond_angles_degrees": [101.2, 102.7, 106.2, 108.5, 111.8, 126.3], "iao_charge": 1.36, "iao_charge_in_the_clean_stack": 1.32}], "distances_across_the_defect_angstrom": {"Al220–Al223": 2.81, "Si205–Al223": 3.22, "Si205–Al220": 3.4}, "new_bonds_angstrom": {"O171–Al230": 1.97, "O191–Si205": 1.67, "O217–Al222": 2.26, "Al220–O233": 2.26}, "broken_bonds_angstrom": {"O171–Al174": 3.07, "O191–Si275": 2.78, "Al212–O247": 2.95, "Al230–O233": 3.5}, "largest_move_of_a_host_atom_angstrom": {"within 5 Å": 1.84, "beyond": 0.81}, "included_correction_for_periodic_images_eV": 0.43, "near_atoms_angstrom": {"O233": [0.27, 0.31, -0.23], "Al220": [-0.69, -1.63, 0.43], "Al223": [-0.14, -0.16, -1.91], "Si205": [1.62, 0.86, 0.58], "O204": [-2.27, -0.84, 0.23], "O236": [-0.5, -1.86, -1.7], "O242": [1.01, -2.55, 0.24], "N9": [-0.66, -1.3, 2.36], "O213": [2.76, -0.21, 0.31], "H166": [-1.74, 1.73, 1.45], "N6": [1.43, 1.01, 2.31], "O191": [2.11, 2.35, 0.01], "O202": [-1.27, 0.69, -2.89], "Al181": [2.59, -1.91, 0.63], "O254": [1.09, 0.21, -3.13], "Ga27": [1.04, -0.81, 3.08], "N2": [-1.68, 1.78, 2.47], "O273": [-1.29, -3.37, 0.43], "Al230": [2.03, 2.88, -1.83], "O171": [3.14, 1.3, -2.15], "Si179": [2.73, -0.16, -2.99], "O274": [0.57, 3.88, -1.3], "Si275": [0.28, 4.42, 0.34], "N7": [0.53, 4.01, 2.1], "O257": [-1.31, 4.44, 0.02], "Al184": [3.68, 3.44, 0.4], "O266": [2.15, 3.07, -3.66], "Al253": [4.85, 1.68, -1.85], "O264": [1.41, -5.62, 0.32], "Al174": [3.76, 3.21, -4.47], "O250": [5.32, 2.89, -3.3], "O270": [3.96, 2.42, -5.89], "O211": [4.25, 4.95, -4.35], "O249": [3.17, -5.33, -6.14], "O161": [1.75, -3.5, -8.23], "Al212": [2.82, -4.83, -7.76], "O160": [1.75, 5.15, -8.44], "O164": [4.43, -4.43, -8.4]}}, "higher_forms_without_the_electronic_search": {"r²SCAN": [{"eV_higher": 0.04, "net_spin_moment_mu_B": 0, "new_bonds_angstrom": {"O171–Al230": 2.02, "O191–Si205": 1.67, "Al220–O233": 2.24}, "broken_bonds_angstrom": {"O171–Al174": 3.0, "O191–Si275": 2.81, "Al230–O233": 3.5, "Al246–O260": 2.57}}]}}, {"charge": "+1", "formation_energy_eV": {"HSE06": 3.63, "HISS": 3.62, "r²SCAN": 4.3}, "in_HSE06": {"net_spin_moment_mu_B": 1, "atoms": [{"atom": "Si205", "bonds_angstrom": {"O213": 1.596, "O233": 1.625, "N6": 1.758}, "bond_angles_degrees": [106.2, 113.5, 132.4], "iao_charge": 1.39, "iao_charge_in_the_clean_stack": 1.66}, {"atom": "Al220", "bonds_angstrom": {"O204": 1.811, "O273": 1.817, "N9": 1.981, "O242": 2.003, "O236": 2.087}, "iao_charge": 1.1, "iao_charge_in_the_clean_stack": 1.25}, {"atom": "Al223", "bonds_angstrom": {"O202": 1.715, "O233": 1.767, "O236": 1.778, "O254": 1.785}, "bond_angles_degrees": [88.5, 105.9, 111.3, 113.6, 116.0, 117.2], "iao_charge": 1.37, "iao_charge_in_the_clean_stack": 1.37}, {"atom": "O171", "bonds_angstrom": {"Si179": 1.745, "Al253": 1.783, "Al230": 2.006}, "bond_angles_degrees": [108.0, 117.4, 130.5], "iao_charge": -0.87, "iao_charge_in_the_clean_stack": -0.88}, {"atom": "Al174", "bonds_angstrom": {"O270": 1.652, "O266": 1.796, "O211": 1.824, "O250": 1.982}, "bond_angles_degrees": [83.2, 107.1, 110.7, 115.5, 116.2, 120.0], "iao_charge": 1.39, "iao_charge_in_the_clean_stack": 1.35}, {"atom": "Al212", "bonds_angstrom": {"O249": 1.724, "O160": 1.754, "O161": 1.763, "O164": 1.78}, "bond_angles_degrees": [102.0, 104.2, 105.4, 109.8, 112.1, 123.3], "iao_charge": 1.36, "iao_charge_in_the_clean_stack": 1.32}, {"atom": "O247", "bonds_angstrom": {"Al170": 1.714, "Al265": 1.747}, "bond_angles_degrees": [128.0], "iao_charge": -0.96, "iao_charge_in_the_clean_stack": -0.92}, {"atom": "Al230", "bonds_angstrom": {"O251": 1.779, "O274": 1.797, "O266": 1.888, "O191": 1.938, "O171": 2.006}, "iao_charge": 1.32, "iao_charge_in_the_clean_stack": 1.33}], "distances_across_the_defect_angstrom": {"Si205–Al220": 2.85, "Si205–Al223": 2.96, "Al220–Al223": 3.03}, "new_bonds_angstrom": {"O171–Al230": 2.01}, "broken_bonds_angstrom": {"O171–Al174": 3.09, "Al212–O247": 3.12, "Al230–O233": 2.82}, "largest_move_of_a_host_atom_angstrom": {"within 5 Å": 1.14, "beyond": 0.99}, "hirshfeld_spins": {"Si205": 0.34, "Al220": 0.15, "O233": 0.11, "N9": 0.07}, "hyperfine_couplings_MHz": [{"atom": "Si205", "isotope": "Si-29", "isotropic": -370.2, "principal_values": [-445.3, -333.0, -332.4]}, {"atom": "Al220", "isotope": "Al-27", "isotropic": 106.3, "principal_values": [93.1, 93.3, 132.5]}, {"atom": "O233", "isotope": "O-17", "isotropic": -59.8, "principal_values": [-96.1, -42.3, -41.1]}, {"atom": "O213", "isotope": "O-17", "isotropic": -15.2, "principal_values": [-39.9, -3.2, -2.6]}], "localised_orbitals": [{"eV": 1.14, "spin": "up", "filling": 1.0, "share_on_the_near_atoms": 0.88, "largest_shares": {"Si205": 0.31, "Al220": 0.13, "O233": 0.12, "N9": 0.1}}, {"eV": 3.51, "spin": "down", "filling": 0.0, "share_on_the_near_atoms": 0.71, "largest_shares": {"Si205": 0.24, "Al220": 0.11, "O233": 0.09, "N9": 0.06}}], "included_correction_for_periodic_images_eV": 0.09, "near_atoms_angstrom": {"O233": [0.42, 1.04, -0.62], "Si205": [1.22, 0.43, 0.66], "Al220": [-0.65, -1.72, 0.49], "Al223": [-0.12, 0.0, -1.94], "O236": [-0.39, -1.72, -1.58], "O204": [-2.21, -0.82, 0.28], "O213": [2.61, -0.26, 0.27], "H166": [-1.7, 1.74, 1.48], "N6": [1.39, 0.98, 2.32], "N9": [-0.68, -1.39, 2.45], "O242": [1.08, -2.7, 0.26], "O202": [-1.29, 0.74, -2.96], "Al181": [2.61, -1.98, 0.64], "Ga27": [1.03, -0.88, 3.12], "O254": [1.07, 0.21, -3.25], "N2": [-1.66, 1.73, 2.5], "O273": [-1.26, -3.43, 0.46], "O191": [1.92, 3.15, 0.09], "O171": [3.04, 1.4, -2.09], "Si179": [2.7, -0.06, -2.99], "Al230": [1.95, 3.07, -1.84], "O274": [0.48, 4.06, -1.55], "O266": [2.08, 3.11, -3.73], "Al253": [4.76, 1.82, -1.84], "O251": [3.4, 4.09, -1.73], "Al174": [3.72, 3.27, -4.45], "O247": [2.72, -2.47, -5.73], "Al170": [3.55, -0.96, -5.74], "O250": [5.33, 2.94, -3.34], "Al265": [1.23, -2.88, -6.54], "O270": [3.95, 2.51, -5.9], "O211": [4.29, 5.0, -4.37], "O249": [3.17, -5.26, -6.14], "O161": [1.79, -3.47, -8.21], "Al212": [2.81, -4.83, -7.77], "O160": [1.73, 5.16, -8.46], "O164": [4.42, -4.43, -8.41]}}}, {"charge": "0", "formation_energy_eV": {"HSE06": 5.7, "HISS": 6.19, "r²SCAN": 5.9}, "in_HSE06": {"net_spin_moment_mu_B": 0, "atoms": [{"atom": "Si205", "bonds_angstrom": {"O213": 1.625, "O233": 1.749, "N6": 1.861, "Al220": 2.686}, "bond_angles_degrees": [98.1, 101.4, 106.4, 106.6, 107.7, 133.4], "iao_charge": 1.13, "iao_charge_in_the_clean_stack": 1.66}, {"atom": "Al220", "bonds_angstrom": {"O204": 1.814, "O273": 1.888, "N9": 2.002, "O242": 2.013, "O236": 2.174, "Si205": 2.686}, "iao_charge": 0.99, "iao_charge_in_the_clean_stack": 1.25}, {"atom": "Al223", "bonds_angstrom": {"O202": 1.738, "O254": 1.782, "O236": 1.789, "O233": 1.863}, "bond_angles_degrees": [89.4, 95.0, 107.0, 107.6, 109.4, 136.8], "iao_charge": 1.31, "iao_charge_in_the_clean_stack": 1.37}], "distances_across_the_defect_angstrom": {"Si205–Al220": 2.69, "Si205–Al223": 2.7, "Al220–Al223": 2.96}, "new_bonds_angstrom": {"Si205–Al220": 2.69}, "largest_move_of_a_host_atom_angstrom": {"within 5 Å": 0.35, "beyond": 0.16}, "localised_orbitals": [{"eV": 0.72, "spin": "both", "filling": 1.0, "share_on_the_near_atoms": 0.87, "largest_shares": {"Si205": 0.3, "Al220": 0.13, "O233": 0.08, "N9": 0.08}}], "included_correction_for_periodic_images_eV": 0.0, "near_atoms_angstrom": {"Si205": [1.17, 0.53, 0.46], "Al220": [-0.6, -1.49, 0.45], "Al223": [0.1, 0.06, -1.97], "O233": [0.98, 1.41, -1.04], "O236": [-0.31, -1.66, -1.69], "O204": [-2.26, -0.78, 0.26], "O213": [2.64, -0.14, 0.25], "O242": [1.09, -2.57, 0.27], "N6": [1.37, 1.06, 2.23], "N9": [-0.69, -1.29, 2.44], "H166": [-1.73, 1.82, 1.51], "O202": [-1.16, 0.75, -2.95], "Al181": [2.62, -1.85, 0.63], "Ga27": [1.03, -0.76, 3.08], "O273": [-1.23, -3.27, 0.45], "N2": [-1.69, 1.81, 2.52], "O254": [1.19, 0.11, -3.38]}}, "change of HSE06's formation energy in a cell of twice the area, eV": 0.01, "higher_forms_without_the_electronic_search": {"r²SCAN": [{"eV_higher": 0.9, "net_spin_moment_mu_B": 0, "new_bonds_angstrom": {"O213–Al220": 2.02}, "broken_bonds_angstrom": {"Al178–O241": 2.58, "O219–Al222": 2.57, "O239–Si269": 2.71}}]}}], "agreement_of_the_functionals": {"formation_energies_of_one_sign": "2 of 3"}, "run_times": ["r²SCAN relaxation in our DFT code, 13 runs (274 to 275 atoms): 123 to 1,236 s each on 16 vCPUs (AMD EPYC, AMD EPYC 9755, Intel Xeon).", "search of the defect's forms with the learned potential PET-MAD, 2 runs (274 atoms): 324 to 409 s each on 16 vCPUs (AMD EPYC).", "r²SCAN single point with a search for lower states in our DFT code, 4 runs (274 to 275 atoms): 134 to 1,027 s each on 16 vCPUs (AMD EPYC, Intel Xeon).", "r²SCAN rough single points on the proposed forms in our DFT code, 2 runs (274 atoms): 89 to 237 s each on 16 vCPUs (Intel Xeon).", "relaxations with a learned potential, and not DFT, 6 runs (274 atoms): 10 to 22 s each on one shared H100.", "HSE06 relaxation in our DFT code, 3 runs (274 to 275 atoms): 426 to 709 s each on 16 vCPUs (AMD EPYC, Intel Xeon).", "HSE06 single point with a search for lower states in our DFT code (275 atoms): 43 s on one H200.", "HSE06 relaxation in our DFT code (274 atoms): 1,468 s on 32 vCPUs (Intel Xeon).", "HSE06 single point with a search for lower states in our DFT code, 6 runs (274 atoms): 723 to 3,575 s each on 32 vCPUs (AMD EPYC, Intel Xeon).", "HISS single point with a search for lower states in our DFT code, 3 runs (274 atoms): 830 to 1,434 s each on 32 vCPUs (AMD EPYC).", "HISS single point with a search for lower states in our DFT code (275 atoms): 75 s on one H100.", "TASK single point with a search for lower states in our DFT code, 4 runs (274 to 275 atoms): 131 to 605 s each on 16 vCPUs (AMD EPYC, Intel Xeon).", "HSE06 relaxation in our DFT code (550 atoms): 34 s on one H200.", "HSE06 relaxation in our DFT code, 3 runs (549 atoms): 57 to 106 s each on one H100."]}